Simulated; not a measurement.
{"formula": "Sc3Sb2Se", "space_group": "Immm", "property": "optical response and colour of a metal", "method": {"name": "r²SCAN", "program": "dft", "known_error": "In our tests on 21 metals, its reflectance near 633 nm missed the measured one by 4 percentage points in the median, but by 19 to 28 in copper, TiN and AuAl₂, and in an earlier test by 38 in VN."}, "notes": ["The spectrum is that of independent particles, without local fields or spin–orbit coupling. The free electrons' damping isn't calculated, but taken as 0.1 eV. The transitions between bands are smeared by 0.1 eV, and their lifetimes, which would smooth peaks and dips, are left out.", "A reflectance is a flat surface's at normal incidence, and the colour is that of its mirror reflection in daylight. They and ε are means over polarisations. The film is free-standing and has that mean ε, and the sunlight is AM1.5G. The sphere is far smaller than the wavelength, and a value for a range is a mean over photon energy.", "The lowest plasmon is taken as the first energy at which ε₁ rises through zero with an ε₂ under 2, or under 5 if that zero is sharp. The strongest peak of energy loss can lie far higher. Over 8 eV ε₁ often grazes zero, so the plasmon can be many eV wide, and another zero could have counted. Its energy hasn't been tested against measurement."], "structure": {"cell": {"a": 4.049, "b": 5.772, "c": 12.207}, "sites": [["Sc", "2a", 0, 0, 0], ["Sc", "4i", 0, 0, 0.3406], ["Sb", "4j", 0.5, 0, 0.1691], ["Se", "2d", 0.5, 0, 0.5]], "relaxed_in": "r²SCAN", "starting_structure": "a calculated one from the Alexandria database"}, "values": {"unscreened_plasma_energy_of_free_electrons_eV": 3.71, "least_unscreened_plasma_energy_over_polarisations_eV": 3.55, "polarisation_of_plasmon_and_onset": "none, as they are those of the mean ε", "lowest_plasmon_eV": 16.78, "interband_onset_eV": null, "reflectance_percent": {"450 nm": 40, "550 nm": 39, "633 nm": 38, "650 nm": 38}, "permittivity_at_633_nm": {"ε1": 8.1, "ε2": 11}, "interband_ε2": {"0.5 eV": 6.9, "0.75 eV": 4.9, "1 eV": 6.7, "1.25 eV": 8.2, "1.5 eV": 9.3, "2 eV": 11, "3 eV": 12, "5 eV": 6.8}, "colour_CIELAB": {"L*": 69, "a*": 0, "b*": -1, "C*": 1}, "sunlight_absorbed_by_an_opaque_piece_percent": 59, "daylight_through_a_10_nm_film_percent": 35, "width_of_hyperbolic_range_eV": 0.0, "absorption_of_a_small_sphere_in_water_um2_per_um3": {"400 to 700 nm": 13, "700 to 1350 nm": 7.7}, "mean_interband_ε2_from_800_to_2500_nm": 6.9}, "ground_state": {"method": "r²SCAN", "program": "dft", "energy_above_hull_meV_per_atom": 20, "magnetic_order": "none"}, "notes_on_the_results": {"notes": ["The free electrons' plasma energy is 3.71 eV (3.8 along a, 3.8 along b and 3.5 along c). The mean ε₁ first rises through zero at 0.94 eV, but with an ε₂ of 7.9 that is too damped to count as a plasmon. The lowest zero that is sharp, or has little loss, is the plasmon at 16.78 eV.", "Up to 8 eV, the mean ε₂ of the transitions between bands has local peaks of 12 at 3.0 eV and 6.8 at 7.4 eV. It is already over 1 at 0.3 eV, the lowest energy that is looked at, so no onset is given. A clear window, in which it stays under 1 just above the plasmon, is looked for only where the plasmon lies under 5 eV.", "Between 0.5 and 5 eV, a small sphere of it in water absorbs with its most prominent peak at 0.86 eV, where its cross-section for each volume is 12 μm² per μm³ and ε is −2.0 + 6.8i for the polarisation that absorbs most. By 5 eV that cross-section has risen further, to 58. The sphere's plasmon needs ε₁ near −3.5 and a small ε₂.", "From 3.97 eV to 4.91 eV, ε₁ is negative for one polarisation and positive for another, and that is the widest of several such stretches. But to count as hyperbolic it has to be larger in size than ε₂ in both, and no such range is 0.05 eV wide. Within that stretch it comes nearest at 4.77 eV, where ε is 0.74 + 7.6i along a, −0.61 + 6.2i along b and −0.56 + 7.0i along c."]}, "run_times": {"this_property": ["r²SCAN single point with independent-particle optics (6 atoms, 432 k-points, 56 empty bands): 15 min on 4 vCPUs (AMD EPYC)."]}}